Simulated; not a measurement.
{"formula": "Gd4MgRh", "space_group": "F-43m", "property": "surface energy and work function", "of": {"face": "(1 0 0)", "terminations": ["2 Rh, with 2 Gd at 0.20 Å beneath it as cut", "2 Mg, with Gd at 0.22 Å and 4 Gd at 1.12 Å beneath it as cut"]}, "method": {"name": "r²SCAN on a slab", "program": "dft", "known_error": "In our r²SCAN tests on four faces of Fe and Ni, work functions were 0.25 to 1.0 eV too low, and Fe's mean surface energy matched measurement; other magnets' are untested."}, "notes": ["The slab was started in the crystal's magnetic order, and no other was tried at the face.", "The surface stress is rough: in our test on one face of a metal, it went from 0.8 to 1.9 N/m with the mesh and the thickness.", "The moments are sizes, for each element's outermost atoms, however deep those lie. Each is within a sphere whose radius is about 0.4 of its atom's shortest bond, so a change in that bond at the face changes the value by that alone.", "The slab's two sides differ, so its energy and stress are their means, and any pair of numbers is in the order of the terminations.", "The slab is bare and stoichiometric. A learned potential (PET-OMat, with Tb for Gd) chose its cut and starting positions, from which r²SCAN relaxed it, with its middle held. A reconstruction may have been missed, and no other thickness was tried.", "The remaining notes are on the crystal's structure and ground state.", "r²SCAN can choose the wrong magnetic order in a metal."], "caution": "The crystal's structure or ground state is in some doubt; see the notes after the results.", "values": {"mean_surface_energy_J_per_m2": 1.02, "work_function_eV": [3.26, 3.36], "mean_tensile_surface_stress_averaged_over_directions_N_per_m": 0.5, "outer_atoms_move_out_from_slab_middle_A": [{"Rh": -0.38}, {"Mg": -0.08}], "moment_within_spheres_of_topmost_atoms_μB": [{"Gd": 7.12}, {"Gd": 7.53}], "their_moment_within_spheres_in_the_crystal_μB": [{"Gd": 7.13}, {"Gd": 7.49}]}, "structure": {"cell": {"a": 13.855}, "sites": [["Gd", "16e", 0.0959, 0.0959, 0.0959], ["Gd", "24f", 0.3133, 0, 0], ["Gd", "24g", 0.5621, 0.25, 0.25], ["Mg", "16e", 0.329, 0.329, 0.329], ["Rh", "16e", 0.8914, 0.8914, 0.8914]], "relaxed_in": "r²SCAN", "starting_structure": "a calculated one from the Materials Project", "slab": {"atoms": 48, "thickness_A": 13.9, "surface_cell": {"a": 9.78, "b": 9.81, "gamma": 90.0}}}, "ground_state": {"method": "r²SCAN", "program": "dft", "energy_above_hull_meV_per_atom": 0, "magnetic_order": "ferrimagnetic", "kind_of_order_is_decided_in_this_method": false}, "notes_on_the_results": {"notes": ["The cut breaks 18.8 Gd–Gd (3.54 to 3.74 Å), 12.5 Gd–Mg (3.34 to 3.57 Å) and 6.3 Gd–Rh (2.84 to 3.52 Å) bonds per nm², for the two new faces together.", "Another cut of this face gives 1.06 J/m², as the mean of its two sides.", "The remaining notes are on the crystal's structure and ground state.", "The magnetic order is undecided, since the lowest states are too close to rank with confidence.", "In its magnetic order, a distortion strains the crystal by up to 0.4% and shifts atoms by up to 0.05 Å, which is averaged out in the structure that is given."]}, "run_times": {"this_property": ["The learned potential PET-OMat, first guess at the structure, which DFT may not use (24 atoms): 8 s on 4 vCPUs (AMD EPYC).", "The learned potential PET-OMat, screening and relaxations of candidate slabs, 3 runs (at most 96 atoms): from 58 s (1 face) to 2.6 min (8 faces) on 16 vCPUs (AMD EPYC), summing to 5.5 min.", "r²SCAN relaxation in a fixed cell, 3 runs (48 atoms, 16 k-points, spin-polarised, cell with vacuum): from 12 min (7 steps) to 22 min (6 steps) on 16 vCPUs (Intel Xeon), summing to 53 min.", "r²SCAN relaxation in a fixed cell (72 atoms, 12 k-points, spin-polarised, cell with vacuum, 6 steps): 12 min on 32 vCPUs (Intel Xeon).", "r²SCAN single point, 5 runs (spin-polarised): from 13 min to 16 min (both of those: 48 atoms, 36 k-points, cell with vacuum) on 16 vCPUs (Intel Xeon), summing to 73 min.", "r²SCAN single point, 2 runs (spin-polarised): 8.5 min (72 atoms, 24 k-points, cell with vacuum) and 12 min (24 atoms, 336 k-points) on 32 vCPUs.", "Together these used 52 vCPU-hours.", "These runs were for 4 cuts of its faces together."]}}